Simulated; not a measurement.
{"material": "amorphous SiO₂/largely crystalline HfO₂ with an oxide layer of 75% Ga and 25% Ti", "family": "dipole layers between amorphous silica and largely crystalline hafnia", "design": {"dopant": "Ga", "codopant": "Ti", "share": 25}, "added_cations_1e14_per_cm2": {"Ga": 5.44, "Ti": 1.81}, "method": "Learned potentials made this structure. NEP89 quenched the two films, and PET-MAD relaxed them, and then, with every mass set to 25 u, melted the middle of the stack at 5000 K, held it at 3200 K for 4.5 ps, cooled it to 1400 K in 9 ps and then to 100 K, and relaxed it. r²SCAN at 500 eV (PAW, Γ point, dipole correction) then relaxed it for up to 12 steps, towards 0.12 eV/Å. Atoms tagged 0 stayed where the potentials put them, and those tagged 2 moved as one body. The undoped stacks' and crystalline oxides' values were calculated beforehand in the DFT code, with the same PAW files. A threshold shift is the vacuum step of a blank, which is the same stack with a layer of HfO₂, less this stack's.", "check_against_measurements": "This method missed its check: for six elements, differences between mean shifts were 0.32 V off, where 0.25 was allowed and predicting no change gives 0.44. That supports a large change's direction, and not its size. The other quantities are unchecked. No measured shift was compared for Ga. Measured with Ti alone, in other stacks: about +0.25 V for 1 nm of its oxide (Maeng et al., Applied Physics Letters 96, 082905, 2010).", "limits": "There is no silicon channel, gate metal or fixed charge, and the layer was put at the interface by hand. The potentials have no explicit long-range electrostatics. PET-MAD's energies favour large dipoles more than r²SCAN's do, so it probably exaggerates differences between layers. The slab's free faces can set its gap. The melt's height is fixed by an assumed volume for each oxide, which the added thickness mostly repeats.", "note": "This is one small glass. Its step scatters from glass to glass by 0.6 to 1.2 V, depending on the layer, so only the mean of many is a prediction. A state's shares are as the DFT code divides it among the atoms, and another division would give other shares.", "zero_of_the_shifts": "The blank only adds HfO₂ to HfO₂, which should shift nothing, yet its vacuum step lies 0.26 ± 0.05 V from that of the stack with no layer, for an unknown cause. So the zero of these shifts is unsure by about that much, and those from the blank were mostly more negative than the measured ones.", "threshold_shift_of_all_cells_V": {"mean": 0.077, "standard_error": 0.066, "cells": 128, "mean_from_the_stack_with_no_layer": 0.342}, "r2SCAN": {"vacuum_step_hafnia_less_silica_eV": -2.106, "slab_gap_eV": 3.505, "highest_filled_state_shares": {"Si": 0.0, "O": 0.94, "Hf": 0.04, "Ti": 0.0, "Ga": 0.02}, "lowest_empty_state_shares": {"Si": 0.02, "O": 0.2, "Hf": 0.02, "Ti": 0.75, "Ga": 0.01}, "threshold_shift_V": 0.734, "largest_force_left_eV_per_angstrom": 0.117, "dopants": {"Ga": {"effective_coordination_number": 4.25, "oxygen_bond_angstrom": 1.883, "share_of_its_oxygens_on_Si": 0.33, "share_of_its_oxygens_on_Hf": 0.62}, "Ti": {"effective_coordination_number": 4.18, "oxygen_bond_angstrom": 1.864, "share_of_its_oxygens_on_Si": 0.67, "share_of_its_oxygens_on_Hf": 0.22}}, "Si_O_Si_bridges": 42, "oxygens_on_one_Si": 12, "O_O_bonds": 0}, "structure_from_the_learned_potentials": {"cell_angstrom": [10.5, 10.5, 29.0], "elements": "Si Si Si O Si O Si O O O O Si Si Si Si O O Si O Si Si O O Si O Si O O Si O O Si O Si O Si Si O Si Si Si O O O O O O O O Si O O O O Si O O O O O O O O O O O O O O O O O O Hf Hf O O O O O O O O O Hf O O O O O O O O Hf O O O Hf O Hf O O Hf O Hf Hf Hf O O O Hf O O Hf Hf O O Hf O O Hf Hf O O O Hf Hf O O Hf Hf O Hf O O O O Hf Hf O O Hf O O Ti O Ga O O O O O Ga O Ga Ga O O O O O Ga O Ga Ti", "tags": "101111000111011101011101101001101000010001110000010101001001000001010111211112112111222122212111221211221122222222112222112121111211212112121221111111111111111111111", "positions_angstrom": [[3.181, 6.539, 11.501], [4.583, 10.281, 6.336], [6.01, 5.826, 11.284], [9.573, 7.058, 12.792], [9.319, 8.63, 12.35], [8.258, 3.648, 10.295], [7.96, 3.932, 8.722], [3.571, 0.845, 5.578], [2.392, 4.998, 7.84], [1.057, 2.618, 11.332], [6.085, 6.763, 9.942], [10.217, 6.694, 16.486], [2.43, 1.911, 6.095], [2.448, 1.72, 11.411], [5.121, 2.846, 10.694], [2.812, 0.888, 10.049], [4.439, 0.126, 7.939], [10.351, 2.925, 12.429], [9.932, 1.533, 7.594], [8.966, 5.774, 11.976], [8.008, 2.151, 10.947], [4.752, 6.489, 12.08], [4.771, 2.489, 9.117], [3.346, 8.44, 13.484], [5.522, 4.381, 10.78], [3.667, 1.329, 8.74], [3.19, 6.366, 9.907], [2.744, 3.464, 5.667], [8.448, 7.494, 6.893], [8.915, 2.141, 12.262], [2.27, 0.675, 12.635], [3.612, 7.319, 6.623], [0.389, 2.158, 13.756], [7.721, 10.218, 6.154], [0.664, 5.128, 5.974], [2.115, 6.365, 8.671], [6.062, 6.389, 8.362], [7.81, 3.208, 15.01], [2.249, 4.91, 6.215], [8.604, 1.15, 8.448], [9.87, 1.815, 5.99], [2.514, 5.351, 12.363], [9.74, 8.615, 10.738], [9.012, 6.158, 10.381], [9.361, 3.34, 5.653], [0.924, 1.578, 5.526], [7.606, 2.42, 8.263], [9.434, 7.773, 8.171], [8.337, 8.736, 5.852], [9.84, 7.364, 9.684], [4.711, 6.505, 7.501], [3.802, 2.61, 11.615], [7.852, 10.403, 7.767], [6.417, 1.947, 11.127], [9.651, 4.77, 6.397], [9.295, 4.494, 7.969], [0.774, 6.656, 9.48], [6.132, 10.405, 5.809], [3.072, 6.178, 5.567], [10.179, 7.22, 18.034], [4.128, 8.732, 6.037], [7.008, 7.414, 7.587], [8.808, 6.131, 6.062], [6.715, 4.896, 8.351], [2.352, 7.602, 7.633], [2.683, 7.996, 12.059], [8.712, 0.802, 5.411], [3.372, 7.083, 14.507], [2.51, 1.845, 7.722], [8.724, 0.988, 10.036], [7.344, 5.705, 12.199], [9.894, 4.502, 12.447], [8.642, 1.64, 23.516], [3.149, 7.019, 19.348], [8.558, 0.016, 19.493], [5.918, 1.846, 16.308], [4.472, 10.343, 17.878], [8.612, 3.391, 21.561], [1.919, 8.537, 19.94], [9.019, 2.713, 17.677], [0.958, 8.626, 23.589], [2.193, 5.308, 18.748], [1.219, 6.116, 16.105], [0.475, 3.3, 16.251], [4.767, 5.128, 22.046], [8.646, 8.632, 23.525], [8.609, 10.379, 21.569], [9.57, 8.691, 19.953], [5.886, 3.381, 21.749], [3.396, 1.632, 23.528], [8.615, 6.89, 21.56], [4.273, 1.674, 19.759], [0.642, 6.884, 21.76], [3.309, 3.586, 19.428], [4.132, 3.829, 17.606], [9.788, 5.021, 19.906], [3.398, 8.623, 23.516], [7.356, 6.881, 23.142], [1.821, 2.794, 18.334], [10.022, 5.136, 22.047], [7.247, 1.558, 19.847], [10.305, 8.093, 15.637], [7.351, 3.386, 23.142], [3.363, 6.862, 21.568], [8.757, 6.719, 19.477], [3.235, 10.202, 19.463], [10.022, 8.631, 22.058], [3.357, 10.385, 21.571], [3.358, 3.372, 21.562], [3.396, 5.119, 23.522], [10.023, 1.634, 22.054], [0.956, 1.634, 23.584], [0.953, 5.134, 23.58], [7.354, 10.383, 23.15], [5.727, 8.656, 17.561], [6.46, 3.402, 18.457], [0.634, 3.384, 21.763], [2.107, 10.379, 23.159], [6.207, 8.629, 23.573], [0.636, 10.381, 21.776], [8.259, 3.371, 19.488], [5.917, 5.451, 18.315], [6.201, 5.132, 23.571], [1.519, 0.209, 18.621], [8.643, 5.14, 23.512], [2.057, 4.369, 16.846], [5.846, 1.427, 18.286], [6.264, 5.268, 16.41], [6.999, 10.174, 18.239], [2.106, 6.876, 23.152], [5.378, 3.767, 15.642], [4.534, 8.614, 19.897], [4.766, 1.633, 22.051], [7.12, 7.318, 18.356], [6.204, 1.639, 23.575], [9.843, 1.594, 19.794], [7.366, 5.235, 19.718], [4.774, 8.627, 22.049], [0.336, 1.614, 17.651], [5.882, 10.382, 21.765], [9.728, 10.13, 17.805], [2.106, 3.38, 23.15], [5.888, 6.878, 21.751], [4.496, 5.224, 19.931], [6.447, 9.505, 13.954], [2.209, 8.249, 17.526], [2.113, 7.847, 15.755], [7.781, 8.958, 12.732], [2.265, 9.258, 14.461], [4.787, 9.065, 13.272], [5.268, 4.331, 13.799], [9.113, 5.572, 16.304], [7.292, 1.479, 15.01], [0.538, 0.505, 15.804], [0.662, 8.894, 18.571], [3.688, 5.232, 13.752], [8.126, 10.373, 15.235], [6.225, 0.743, 13.748], [3.262, 4.254, 15.304], [10.272, 9.733, 13.146], [6.036, 8.775, 15.685], [9.148, 3.763, 16.078], [4.525, 6.958, 17.849], [9.614, 9.766, 15.954], [0.97, 0.384, 13.889]]}, "structure_after_r2SCAN": {"cell_angstrom": [10.5, 10.5, 29.0], "elements": "Si Si Si O Si O Si O O O O Si Si Si Si O O Si O Si Si O O Si O Si O O Si O O Si O Si O Si Si O Si Si Si O O O O O O O O Si O O O O Si O O O O O O O O O O O O O O O O O O Hf Hf O O O O O O O O O Hf O O O O O O O O Hf O O O Hf O Hf O O Hf O Hf Hf Hf O O O Hf O O Hf Hf O O Hf O O Hf Hf O O O Hf Hf O O Hf Hf O Hf O O O O Hf Hf O O Hf O O Ti O Ga O O O O O Ga O Ga Ga O O O O O Ga O Ga Ti", "tags": "101111000111011101011101101001101000010001110000010101001001000001010111211112112111222122212111221211221122222222112222112121111211212112121221111111111111111111111", "positions_angstrom": [[3.199, 6.538, 11.51], [4.583, 10.281, 6.336], [6.028, 5.826, 11.276], [9.6, 7.05, 12.783], [9.362, 8.624, 12.343], [8.258, 3.646, 10.296], [7.96, 3.932, 8.722], [3.571, 0.845, 5.578], [2.392, 4.998, 7.84], [1.06, 2.6, 11.332], [6.089, 6.768, 9.94], [10.308, 6.713, 16.512], [2.43, 1.911, 6.095], [2.462, 1.723, 11.408], [5.124, 2.852, 10.688], [2.816, 0.885, 10.052], [4.439, 0.126, 7.939], [10.352, 2.908, 12.425], [9.932, 1.533, 7.594], [8.983, 5.767, 11.967], [8.004, 2.151, 10.948], [4.775, 6.483, 12.087], [4.771, 2.489, 9.117], [3.404, 8.447, 13.494], [5.523, 4.388, 10.773], [3.667, 1.329, 8.74], [3.184, 6.373, 9.917], [2.744, 3.464, 5.667], [8.448, 7.494, 6.893], [8.914, 2.134, 12.264], [2.32, 0.686, 12.647], [3.612, 7.319, 6.623], [0.391, 2.139, 13.753], [7.721, 10.218, 6.154], [0.664, 5.128, 5.974], [2.115, 6.365, 8.671], [6.062, 6.389, 8.362], [7.883, 3.216, 15.05], [2.249, 4.91, 6.215], [8.604, 1.15, 8.448], [9.87, 1.815, 5.99], [2.551, 5.349, 12.389], [9.763, 8.612, 10.733], [9.023, 6.154, 10.375], [9.361, 3.34, 5.653], [0.924, 1.578, 5.526], [7.606, 2.42, 8.263], [9.434, 7.773, 8.171], [8.337, 8.736, 5.852], [9.848, 7.362, 9.677], [4.711, 6.505, 7.501], [3.805, 2.624, 11.611], [7.852, 10.403, 7.767], [6.414, 1.953, 11.133], [9.651, 4.77, 6.397], [9.295, 4.494, 7.969], [0.775, 6.648, 9.476], [6.132, 10.405, 5.809], [3.072, 6.178, 5.567], [10.281, 7.247, 18.058], [4.128, 8.732, 6.037], [7.008, 7.414, 7.587], [8.808, 6.131, 6.062], [6.715, 4.896, 8.351], [2.352, 7.602, 7.633], [2.718, 7.996, 12.083], [8.712, 0.802, 5.411], [3.459, 7.093, 14.519], [2.51, 1.845, 7.722], [8.721, 0.99, 10.038], [7.362, 5.706, 12.188], [9.902, 4.49, 12.446], [8.715, 1.665, 23.52], [3.23, 7.044, 19.343], [8.648, 0.046, 19.498], [5.996, 1.85, 16.313], [4.568, 10.362, 17.882], [8.685, 3.416, 21.566], [2.007, 8.556, 19.961], [9.115, 2.724, 17.688], [1.031, 8.651, 23.594], [2.297, 5.321, 18.748], [1.309, 6.133, 16.135], [0.572, 3.312, 16.253], [4.84, 5.154, 22.05], [8.719, 8.658, 23.53], [8.682, 10.405, 21.574], [9.656, 8.719, 19.966], [5.96, 3.407, 21.754], [3.47, 1.658, 23.532], [8.688, 6.916, 21.565], [4.366, 1.688, 19.772], [0.715, 6.91, 21.765], [3.414, 3.609, 19.422], [4.234, 3.846, 17.605], [9.876, 5.053, 19.911], [3.471, 8.649, 23.52], [7.429, 6.907, 23.147], [1.934, 2.804, 18.326], [10.095, 5.162, 22.052], [7.339, 1.588, 19.848], [10.367, 8.095, 15.651], [7.424, 3.411, 23.146], [3.436, 6.887, 21.572], [8.842, 6.744, 19.481], [3.332, 10.229, 19.465], [10.095, 8.657, 22.063], [3.43, 10.41, 21.576], [3.431, 3.398, 21.567], [3.469, 5.145, 23.526], [10.096, 1.659, 22.059], [1.029, 1.66, 23.589], [1.026, 5.159, 23.584], [7.427, 10.409, 23.154], [5.822, 8.681, 17.558], [6.548, 3.423, 18.456], [0.708, 3.409, 21.768], [2.18, 10.405, 23.164], [6.28, 8.655, 23.578], [0.709, 10.406, 21.78], [8.343, 3.396, 19.488], [6.005, 5.48, 18.306], [6.274, 5.158, 23.576], [1.61, 0.23, 18.638], [8.716, 5.166, 23.517], [2.155, 4.379, 16.844], [5.941, 1.443, 18.287], [6.342, 5.302, 16.403], [7.089, 10.193, 18.25], [2.179, 6.901, 23.157], [5.484, 3.783, 15.636], [4.619, 8.64, 19.905], [4.839, 1.659, 22.056], [7.208, 7.348, 18.361], [6.277, 1.664, 23.579], [9.936, 1.616, 19.804], [7.459, 5.26, 19.707], [4.847, 8.653, 22.054], [0.439, 1.632, 17.657], [5.955, 10.408, 21.77], [9.82, 10.15, 17.814], [2.179, 3.405, 23.155], [5.961, 6.903, 21.756], [4.589, 5.25, 19.934], [6.5, 9.516, 13.946], [2.303, 8.267, 17.549], [2.219, 7.853, 15.774], [7.832, 8.974, 12.731], [2.336, 9.264, 14.485], [4.838, 9.086, 13.268], [5.345, 4.326, 13.793], [9.209, 5.575, 16.386], [7.376, 1.478, 15.022], [0.627, 0.516, 15.812], [0.756, 8.924, 18.593], [3.773, 5.245, 13.743], [8.22, 10.386, 15.236], [6.296, 0.756, 13.759], [3.361, 4.278, 15.31], [10.337, 9.702, 13.145], [6.118, 8.798, 15.685], [9.24, 3.775, 16.09], [4.612, 6.993, 17.852], [9.705, 9.782, 15.961], [1.02, 0.38, 13.884]]}, "run_times": ["melt and quench of 2 cells with the learned potential PET-MAD, 64 runs (165 atoms): 2,139 to 5,651 s each on 4 vCPUs (AMD EPYC, Intel Xeon).", "r²SCAN relaxation, 128 runs (165 atoms): 107 to 778 s each on 16 vCPUs (AMD EPYC, Intel Xeon).", "HSE06 single point, 4 runs (165 atoms): 545 to 797 s each on 16 vCPUs (AMD EPYC)."]}